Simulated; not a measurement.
{"formula": "Ca6MnN5", "space_group": "P6_3/mcm", "property": "surface energy and band edges", "of": {"face": "(0 0 0 1)", "terminations": ["MnN3, with 3 Ca at 1.61 Å beneath it as cut", "3 Ca, with 2 N at 1.46 Å beneath it as cut"]}, "method": {"name": "r²SCAN on a slab", "program": "dft"}, "notes": ["The cut breaks 27.1 Ca–N (2.54 to 2.72 Å) bonds per nm², for the two new faces together.", "The slab's two sides differ, so its energy and stress are their means, and any pair of numbers is in the order of the terminations.", "The slab is bare and stoichiometric. A learned potential (PET-OMat) chose its cut.", "The remaining notes are on the crystal's structure and ground state.", "r²SCAN can choose the wrong magnetic order, or give one to a crystal that really has none."], "caution": "Some of these results are doubtful; see the notes after them.", "structure": {"cell": {"a": 6.193, "c": 12.26}, "sites": [["Ca", "12k", 0.396, 0, 0.1189], ["Mn", "2a", 0, 0, 0.25], ["N", "4d", "1/3", "2/3", 0], ["N", "6g", 0.7142, 0, 0.25]], "relaxed_in": "r²SCAN", "starting_structure": "a calculated one from the Materials Project", "slab": {"atoms": 96, "thickness_A": 24.5, "surface_cell": {"a": 6.19, "b": 10.73, "gamma": 90.0}}}, "values": {"mean_surface_energy_J_per_m2": null, "ionisation_energy_eV": null, "electron_affinity_eV": null}, "ground_state": {"method": "r²SCAN", "program": "dft", "energy_above_hull_meV_per_atom": 0, "magnetic_order": "antiferromagnetic"}, "notes_on_the_results": {"notes": ["As cut, the slab has an electric field inside, from a polar cut or from charge that passes between its sides, and it wasn't relaxed. Another termination of this face needn't have one. Such a field tilts a slab's levels, and makes its energy depend on its thickness. So its figures are unreliable, and none is given as a value.", "The remaining notes are on the crystal's structure and ground state.", "Without a U, the gap in r²SCAN of a compound with moments on an open d shell can be several times too narrow."], "on_the_method": {"known_error": "None applies, since it gives no value."}}, "run_times": {"this_property": ["The learned potential PET-OMat, first guess at the structure, which DFT may not use (48 atoms): 14 s on 4 vCPUs (AMD EPYC).", "The learned potential PET-OMat, screening and relaxations of candidate slabs, 5 runs: from 12 s (at most 96 atoms) to 9.4 min (at most 200 atoms, 5 faces) on 16 vCPUs, summing to 23 min.", "r²SCAN relaxation in a fixed cell (96 atoms, 3 k-points, spin-polarised, cell with vacuum, 6 steps): 2.0 min on 16 vCPUs (AMD EPYC).", "r²SCAN relaxation in a fixed cell (144 atoms, 4 k-points, spin-polarised, cell with vacuum, 7 steps): 17 s on one H100 GPU.", "r²SCAN single point, 3 runs (spin-polarised): from 24 s (48 atoms, 50 k-points) to 4.4 min (96 atoms, 10 k-points, cell with vacuum) on 16 vCPUs, summing to 6.2 min.", "r²SCAN single point (144 atoms, 9 k-points, spin-polarised, cell with vacuum): 5.0 min on 32 vCPUs (AMD EPYC).", "r²SCAN relaxation in a fixed cell, 4 runs (spin-polarised, cell with vacuum): from 2.0 min (48 atoms, 6 k-points, 6 steps) to 55 min (96 atoms, 24 k-points, 12 steps) on 16 vCPUs, summing to 72 min.", "r²SCAN relaxation in a fixed cell (240 atoms, 4 k-points, spin-polarised, cell with vacuum, 7 steps): 16 min on 32 vCPUs (Intel Xeon).", "r²SCAN single point, 14 runs (spin-polarised): from 14 s (48 atoms, 16 k-points) to 23 min (96 atoms, 54 k-points, cell with vacuum) on 16 vCPUs, summing to 1.7 h.", "r²SCAN single point (240 atoms, 9 k-points, spin-polarised, cell with vacuum): 21 min on 32 vCPUs (Intel Xeon).", "r²SCAN single point with band energies, 2 runs (spin-polarised): 19 s (48 atoms, 8 k-points, bands at 1 k-point) and 14 min (144 atoms, 10 k-points, bands at 14 k-points, cell with vacuum) on 16 vCPUs (Intel Xeon).", "r²SCAN single point with band energies (240 atoms, 9 k-points, bands at 14 k-points, spin-polarised, cell with vacuum): 44 min on 32 vCPUs (Intel Xeon).", "HSE06 single point (48 atoms, 8 k-points, spin-polarised): 34 s on 32 vCPUs (AMD EPYC).", "HSE06 single point, 2 runs (spin-polarised, cell with vacuum): 6.5 min (48 atoms, 8 k-points) and 13 min (96 atoms, 3 k-points) on 16 vCPUs.", "HSE06 single point, out of memory (144 atoms, 4 k-points, spin-polarised, cell with vacuum): 42 s on 16 vCPUs (Intel Xeon).", "Together these used 110 vCPU-hours and 17 s of an H100.", "These runs were for 4 cuts of its faces together."]}}